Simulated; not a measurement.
{"fragment": "HCN", "formula": "CHN", "covered_by": "I*, 2 in the cell, or 2.2 a nm²", "face": "CoAl(110)", "about": "Part of a network of reactions for the thermal atomic layer deposition of CoAl on itself. The slab was cut from the crystal at rev-vdW-DF2's lattice (a = 2.839 Å), and is 6.2 Å thick, with its lowest 50% of atoms held and Al and Co outermost. It's the face that NiAl and RhAl have lowest in rev-vdW-DF2, and its surface energy is 5% above that of CoAl's own lowest, (210), at the middle of the film's range of chemical potentials. In rev-vdW-DF2's tests of this slab with Cl, CO and an adatom, a finer k-mesh than the energies' moved an energy of adsorption by up to 0.02 eV (0.8%), a wider cell (where the site was the same) by 0.006 eV (0.3%), and more held layers by 0.04 eV (1.9%), where the percentages are of those energies' mean size. The clean slab has no moment in rev-vdW-DF2, but r²SCAN+rVV10 has a magnetic state that is 41 meV an atom lower, which isn't used.", "method": "Plane-wave PAW DFT in our DFT code. rev-vdW-DF2 made the structures and vibrations, from starts that learned potentials proposed, and r²SCAN+rVV10, optB88-vdW and RPBE are single points on those structures. optB88-vdW is close kin to rev-vdW-DF2, so their agreement shows little. RPBE has no dispersion, so it binds large fragments too weakly, to the slab and to each other. A star marks what is adsorbed. Energies are electronic, with no zero-point energy unless they say so. PET-MAD ran with D3 dispersion. The slab is Al32Co32, with its lowest 32 atoms held, in a cell of 0.91 nm² by 22.5 Å, with a dipole correction. Its k-mesh is 2×2 shifted for structures and 3×3 shifted for energies, which are extrapolated from a Gaussian smearing of 0.2 eV. Each energy had a search for lower electronic states. rev-vdW-DF2's also tested for a magnet, and the other methods have spin only where it found one. In a bond or a structure the slab's atoms are marked (s) and the layer's (l), and z is from the slab's highest atom under the layer alone. Atoms count as bonded within 1.22 times the sum of their covalent radii plus 0.1 Å, and hollows of different stacking aren't told apart. Wavenumbers are with the slab held still, so by the reduced mass the stretch of a bond to one of its atoms is too low, by up to about half where that atom is much the lighter. The layer is held still too, so the stretch of a heavy atom's bond to one of its light atoms can be several times too low. The layer's copies are spectators, and whatever the equation names is added to them. Every structure has that same count, which stay whole on the slab but are arranged anew, and its energy is taken against the layer alone, as its own search arranged it, which needn't be the lowest way. What is added can squeeze the spectators into the rest of a small cell, which can cost more than on a wide face at this coverage. Only a metal atom that is added, bare or in a complex, may bond to spectators, and not if one of its ligands is their like. Any other bond to one counts as another species, and so as another step. Whether such a layer would form, or last at a process's temperature, isn't tested here.", "the_layer_alone_in_rev-vdW-DF2": {"copies_by_their_bonds": {"I to 2 Al and 2 Co": 2}}, "known_errors": ["Against 9 binding energies of H, O and small molecules on Ru, Rh and Ir, derived from measurements, the mean absolute error was 0.33 eV (29% of the mean size) in rev-vdW-DF2, 0.49 (43%) in r²SCAN+rVV10, 0.33 (29%) in optB88-vdW and 0.29 (25%) in RPBE. In rev-vdW-DF2, all of them were too strong. RPBE's error is mostly that of NH₃ and two alkanes, which it binds too weakly or not at all. In rev-vdW-DF2, 7 differences between them of over 0.2 eV (0.61 on average) were 25% off, and 100% had the right sign. So rev-vdW-DF2 missed our pass mark (0.2 eV and 25%, with differences under 50% off and 85% right in sign). Trends between faces are barely tested. No measured case had a halogen, a precursor or a large ligand, or was on Mo or a compound.", "That check is of clean faces. Among spectators only two values were checked, water's binding among O on Ru and CO's barrier to burning among O on Rh (with 0.44 of a layer, against the measured 0.5), and the mean absolute error was 0.18 eV (20% of the mean size) in rev-vdW-DF2, 0.33 (37%) in r²SCAN+rVV10, 0.18 (21%) in optB88-vdW and 0.27 (30%) in RPBE. These are too few for a pass.", "A lower arrangement may exist. A fragment that is no step's reactant has seldom had such a start.", "Of 161 random states and tops on covered faces, a search twice as long from another seed found one lower by over 0.1 eV for 29 (18%), by 1.12 eV at most, and only a higher one for 25. It found one for 1 of the 2 that had none.", "In 14 random cases with no spin in the narrower cells, VASP's r²SCAN+rVV10 gave the saddles' heights over their two ends within 0.008 eV of this program's on average (1.0% of their mean size), and 0.04 eV at worst."], "search": "The learned potential PET-MAD relaxed 72 starts, and then 32 changes to the lowest. Another learned potential relaxed the lowest again. DFT relaxed 2 of the proposed structures.", "reaction": "HCN(g) → HCN*", "its_energy_eV": {"covered": {"rev-vdW-DF2": -2.35, "r²SCAN+rVV10": -2.79, "optB88-vdW": -2.23, "RPBE": -1.51, "range": "1.28 eV, 58% of their mean size (0.56 eV without RPBE)", "signs": "agree"}, "clean": {"rev-vdW-DF2": -2.29, "r²SCAN+rVV10": -2.67, "optB88-vdW": -2.17, "RPBE": -1.47}}, "rise_from_the_clean_face_eV": {"rev-vdW-DF2": -0.06, "r²SCAN+rVV10": -0.12, "optB88-vdW": -0.06, "RPBE": -0.03, "range": "0.09 eV, of values near zero (0.06 eV without RPBE)", "signs": "too near zero to tell"}, "in_rev-vdW-DF2": {"bonded": "C to 1 Al and 2 Co; N to 1 Al and 2 Co", "bonded_on_the_clean_face": "C to 1 Al and 2 Co; N to 1 Al and 2 Co", "bonds_to_the_slab_Å": {"C1–Co(s)": [2.01, 2.03], "C1–Al(s)": [2.19], "N3–Al(s)": [1.87], "N3–Co(s)": [1.99, 2.0]}, "own_bonds_Å": {"C1–H2": 1.1, "C1–N3": 1.31}, "bader_charge_e": -1.36, "bader_charges_e": {"C1": -0.04, "H2": 0.1, "N3": -1.42}, "work_function_eV": {"the_layer_alone": 4.75, "with_it": 4.51}, "wavenumbers_cm-1": "269 312 351 411 487 730 1048 1378 2983", "to_the_nearest_spectators_Å": ["N3–I(l) 4.42", "C1–I(l) 5.74"], "structure_Å": "C1 0.00 0.00 1.38; H2 0.38 -0.27 2.37; N3 -1.05 0.77 1.19; Al(s) 1.36 -0.93 -0.07; Co(s) -1.12 -0.75 -0.11; Co(s) 0.35 1.33 -0.11; Al(s) -2.26 1.58 0.02; I(l) -2.08 4.97 2.10; I(l) -3.66 -4.35 2.13"}, "run_times": ["a search for a fragment's layers with the learned potential PET-MAD (74 atoms): 1,195 s on 16 vCPUs (AMD EPYC).", "anneals by molecular dynamics, and relaxations with a learned potential, and not DFT (66 atoms): 81 s on one shared H100.", "relaxations with a learned potential, and not DFT, 2 runs (66 to 69 atoms): 1 s each on one shared H100.", "rev-vdW-DF2 relaxation of a slab in our DFT code, 7 runs (66 to 69 atoms): 24 to 122 s each on 16 vCPUs (AMD EPYC, Intel Xeon).", "rev-vdW-DF2 single point on a slab in our DFT code, with a search for lower electronic states, 3 runs (66 to 69 atoms): 14 to 552 s each on 16 vCPUs (AMD EPYC, Intel Xeon).", "a search for a fragment's poses with the learned potential PET-MAD (67 atoms): 113 s on 16 vCPUs (AMD EPYC).", "a search for a fragment's poses among spectators with the learned potential PET-MAD (69 atoms): 345 s on 16 vCPUs (Intel Xeon).", "r²SCAN+rVV10 single point on a slab in our DFT code, with a search for lower electronic states, 2 runs (66 to 69 atoms): 109 to 260 s each on 16 vCPUs (AMD EPYC, Intel Xeon).", "optB88-vdW single point on a slab in our DFT code, with a search for lower electronic states, 2 runs (66 to 69 atoms): 28 to 41 s each on 16 vCPUs (AMD EPYC).", "RPBE single point on a slab in our DFT code, with a search for lower electronic states, 2 runs (66 to 69 atoms): 25 to 28 s each on 16 vCPUs (AMD EPYC).", "rev-vdW-DF2 force constants of an adsorbate by finite differences in our DFT code (69 atoms): 325 s on 16 vCPUs (Intel Xeon)."]}